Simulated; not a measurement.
{"formula": "Pt2AuIn", "space_group": "Pmmm", "property": "plasma frequency and Fermi velocity", "method": {"name": "r²SCAN", "program": "The DFT code and BoltzTraP2 26.3.1", "known_error": "In our tests on 28 metals, its plasma frequencies missed the measured ones by 13% in the median and were mostly too high, most of all in the magnets Fe and FeSn, at 1.7 and 2.6 times the measured."}, "notes": ["BoltzTraP2 interpolated the bands from 472 irreducible k-points. The sums over the Fermi surface are at 300 K, without spin–orbit coupling. The plasma frequency is Drude's, unscreened. All electrons are taken to have one mean free path λ, which isn't calculated. Correlations that make electrons heavier are left out."], "values": {"plasma_frequency_eV": 6.33, "rms_fermi_velocity_1e5_m_per_s": 10.5, "resistivity_times_mean_free_path_1e-16_ohm_m2": 13.2, "lowest_plasma_frequency_eV": 5.17, "highest_plasma_frequency_eV": 7.38, "resistivity_times_mean_free_path_along_best_axis_1e-16_ohm_m2": 10.1, "resistivity_times_mean_free_path_along_worst_axis_1e-16_ohm_m2": 20.0}, "structure": {"cell": {"a": 3.001, "b": 3.823, "c": 5.877}, "sites": [["Pt", "2q", 0, 0, 0.2529], ["Au", "1f", 0.5, 0.5, 0], ["In", "1h", 0.5, 0.5, 0.5]], "relaxed_in": "r²SCAN", "starting_structure": "a calculated one from the Alexandria database"}, "ground_state": {"method": "r²SCAN", "program": "dft", "energy_above_hull_meV_per_atom": 78, "magnetic_order": "none"}, "notes_on_the_results": {"notes": ["The plasma frequency is 7.38 eV along b, 6.25 along a and 5.17 along c, with a root mean square of 6.33. On their own k-mesh, these sums have 0.23 states per eV and atom at the Fermi level.", "The resistivity times λ is 10.1 × 10⁻¹⁶ Ω m² along b, 12.8 along a and 20.0 along c, with a harmonic mean of 13.2.", "The remaining notes are on the crystal's structure and ground state.", "Another structure of this formula, one built by analogy with a form of Pt₂CuIn, in space group P4/mmm, lies 67 meV per atom below the crystal."]}, "run_times": {"this_property": ["r²SCAN single point with band energies, 3 runs (4 atoms, 630 k-points): from 13 s (bands at 472 k-points) to 17 s (bands at 320 k-points) on 4 vCPUs (Intel Xeon), summing to 47 s.", "BoltzTraP2, band interpolation and Boltzmann transport, 2 runs (4 atoms, 5 bands): 10 s (195 irreducible k-points) and 15 s (472 irreducible k-points) on 4 vCPUs (AMD EPYC).", "Together these used 4.8 vCPU-minutes."]}}